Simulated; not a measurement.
{"formula": "CsVO3", "space_group": "Pbcm", "property": "an insulator's quasiparticle gap, with spin–orbit coupling", "method": {"name": "G₀W₀ with spin–orbit coupling, starting from the crystal as relaxed in r²SCAN", "program": "dft", "run_in": "G₀W₀ with spin–orbit coupling", "as_run": ["G₀W₀ from r²SCAN, by the DFT code, on the structure that r²SCAN relaxed in the DFT code, with the screening's full dependence on frequency and without phonons. Each band edge is then moved as spin–orbit coupling moves it in r²SCAN."], "by_quantity": ["band gap, least direct gap: G₀W₀ from r²SCAN, plus r²SCAN's shift by spin–orbit coupling"], "in_general": "One step of many-body perturbation theory corrects the band edges, usually r²SCAN's. With elements beyond Ni, each then moves as spin–orbit coupling moves it in r²SCAN. Excitons and phonons are left out. On 23 heavy-atom crystals it missed measured gaps by 0.2 eV on average and 0.9 at worst, mostly too wide. Beyond those, CsF's was 0.8 too narrow. Those tests extrapolated the basis, where this calculation takes the DFT code's correction for it, and their errors needn't hold where compact d or f levels form a band edge. The DFT code calculates the quasiparticle levels, and r²SCAN's with and without the coupling. Our own scripts extrapolate the first in k-points, apply the DFT code's correction for the incomplete basis, interpolate them onto the crystal's denser bands, and add the coupling's effect.", "caveats": ["No parameter was fitted to measurement, but r²SCAN is G₀W₀'s usual start here because it came nearest to measured gaps in tests, which may have included this crystal."]}, "notes": ["G₀W₀ from r²SCAN, by the DFT code, on the structure that r²SCAN relaxed in the DFT code, with the screening's full dependence on frequency and without phonons. Each band edge is then moved as spin–orbit coupling moves it in r²SCAN."], "caution": "Some of these results are doubtful; see the notes after them.", "structure": {"cell": {"a": 5.458, "b": 12.305, "c": 5.783}, "sites": [["Cs", "4d", 0.0859, 0.0977, 0.25], ["V", "4d", 0.4494, 0.8279, 0.25], ["O", "4c", 0.4588, 0.25, 0], ["O", "4d", 0.1514, 0.8471, 0.25], ["O", "4d", 0.4102, 0.4451, 0.25]], "relaxed_in": "r²SCAN", "starting_structure": "a measured one from the Crystallography Open Database"}, "values": {"band_gap_by_G₀W₀_plus_r²SCAN's_shift_by_spin–orbit_coupling_in_eV": 5.45, "least_direct_gap_by_G₀W₀_plus_r²SCAN's_shift_by_spin–orbit_coupling_in_eV": 5.48, "excess_of_the_least_direct_gap_over_the_band_gap_by_G₀W₀_plus_r²SCAN's_shift_by_spin–orbit_coupling_in_eV": 0.03}, "notes_on_the_results": {"notes": ["Band gap in G₀W₀, with spin–orbit coupling: 5.45 eV, indirect, from a point near k = (0.5, 0, 0.33) to the zone-boundary point k = (0.5, 0, 0). The least direct gap is 5.48 eV, at the zone-boundary point k = (0.5, 0, 0). Other k-points, in another valley or along a flat band, lie so near an edge in energy that whether the gap is direct is too close to tell. Taken at face value, the valence band is 0.02 eV lower at the zone-boundary point k = (0.5, 0.5, 0.5) than at a point near k = (0.5, 0, 0.33), and the conduction band is 0.02 eV higher at Γ than at the zone-boundary point k = (0.5, 0, 0). Here k is in the reciprocal axes of the conventional cell. Without the coupling the band gap is 5.45 eV. The steps and the error that follow are of that gap.", "In r²SCAN, G₀W₀'s two edge states lie 3.49 eV apart. The quasiparticles' weights Z are 0.74 at the top and 0.75 at the bottom.", "Convergence: 18 k-points, with the screening and the empty bands cut off at 100 eV, give an unconverged 5.76 eV between the final edge states. Extrapolating the mesh, from 8 and 18 points, changes that by 0.00 eV. The DFT code's own correction for the incomplete basis, taken from two further runs on that finer mesh, one without it and one with it and with the program's own choice of bands and screening cutoff, changes those states' separation by −0.30 eV. An edge lies between the mesh's points, where the correction is interpolated. The numerical error is about ±0.25 eV, mostly from the basis. That error's share from the basis isn't measured for this crystal, but is taken as 40% of the correction, and at least 0.25 eV.", "The compact d levels of V converge very slowly with the basis in GW, so where they form a band edge, the gap rests on the DFT code's correction for that basis, and may be off by a few tenths of an eV. But its accuracy isn't established for V, where the error may be larger."], "on_the_method": {"caveats": ["The compact d levels of V converge very slowly with the basis in GW, so where they form a band edge, the gap rests on the DFT code's correction for that basis, and may be off by a few tenths of an eV. But its accuracy isn't established for V, where the error may be larger.", "An edge lies between the mesh's points, where the correction is interpolated. The numerical error is about ±0.25 eV, mostly from the basis. That error's share from the basis isn't measured for this crystal, but is taken as 40% of the correction, and at least 0.25 eV."], "uncertainty_of_the_calculation": {"band gap": "0.25 eV"}}}, "run_times": {"this_calculation": ["G₀W₀@r²SCAN quasiparticle energies with their ground state (20 atoms, 8 k-points, 962 bands, 100 eV screening cutoff): 88 s on 4 vCPUs (AMD EPYC).", "G₀W₀@r²SCAN quasiparticle energies with their ground state (20 atoms, 18 k-points, 962 bands, 100 eV screening cutoff): 67 s on 16 vCPUs (Intel Xeon).", "G₀W₀@r²SCAN quasiparticle energies without the basis correction, with their ground state (20 atoms, 18 k-points, 962 bands, 100 eV screening cutoff): 1.7 min on 16 vCPUs (Intel Xeon).", "G₀W₀@r²SCAN quasiparticle energies with the basis correction, with their ground state (20 atoms, 18 k-points, 592 bands, 101 eV screening cutoff): 85 s on 16 vCPUs (Intel Xeon).", "r²SCAN single point with band energies, 2 runs (20 atoms, 24 k-points): 9 s (bands at 1 k-point) and 11 s (bands at 7 k-points) on 4 vCPUs (AMD EPYC).", "r²SCAN+SOC single point with band energies (20 atoms, 24 k-points, with a search for the band edges over many further k-points): 14 s on 16 vCPUs (AMD EPYC).", "Together these used 78 vCPU-minutes."]}}